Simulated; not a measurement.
{"subject": "A step of wet etching: the Ge–Sn bond of GeF₃–SnH₃, attacked in water by H₂O₂, as an oxidant, with 3 further water molecules", "context": "The cluster is a free molecule that stands for one site of GeSn, with no lattice to hold it. The etchant is met in peroxide baths. Clusters and etchants are crossed systematically, so this needn't be a workable etch, and one step's rate isn't a film's etch rate.", "cluster_smiles": "[F][Ge:1]([F])([F])[SnH3:2]", "etchant_smiles": "[OH:3][OH:4]", "numbered_atoms": "1 is the centre, 2 leaves it, and 3 or an atom like it attacks, and parts from 4. Protons on N, O, S and halogens are free to move, so the names are of the starting forms.", "total_charge": 0, "method": {"search": "A learned potential (OrbMol-v2), with a correction for the solvent that we fitted to DFT, searched at random for the complexes, intermediates and saddles, with protons passing directly or by way of the other molecules. It kept only paths on which the named etchant breaks the named bond, though a water may bind the centre too, and which leave the cluster's other bonds whole. So an attack by another of the molecules, on another bond or on a capping group may be faster. Most of that search ran on a quicker network that we taught to copy the potential, which then refined the lowest. A further search sought only a 1,2-shift, in which the oxidant's O binds one end of the bond, and the other end moves on to it as the oxidant splits. All structures are closed shells, so no path by way of radicals, or of the solid's own electrons and holes, was searched.", "structures_and_vibrations": "B3LYP-D4 in PySCF, in a C-PCM continuum of water with SMD's radii (but at least 2 Å for metals), then converged the lowest candidates, followed each saddle downhill to both its ends by relaxations in short steps, and gave the vibrations, by differences of its forces. Its basis is def2-SVP on H to F, and def2-TZVP on heavier atoms without the main groups' f functions, with diffuse functions on N, chalcogens and halogens. Every structure, vibration and energy here is from DFT or beyond. ", "energies": "Final energies are single points by PySCF, in the def2-TZVPD basis with density fitting, in SMD's continuum of water at 25 °C, with SMD18's radii for Br and I and at least 2 Å for each metal. Elements past Kr have def2's scalar-relativistic core potentials, and there is no other relativity, no spin–orbit coupling and no counterpoise correction. The second continuum is C-PCM, with 1.2 times the van der Waals radii (1.32 Å for H, and at least 2.4 Å for metals) and no surface tensions. The values in a vacuum are on the same structures. There most ions with two or more negative charges don't bind their last electrons, which only the basis holds in. CCSD(T) is a composite estimate of its basis limit in a vacuum, with ωB97M-V's solvation energy added: Hartree–Fock in quadruple zeta, MP2's correlation extrapolated from triple and quadruple zeta (both by PySCF), and Psi4's DLPNO-CCSD(T) less its local MP2 in triple zeta, with its normal cut-offs, but for a tight one on pairs and looser ones on triples. The bases are jun-cc-pV(n+d)Z for H, B to F and Al to Cl, cc-pwCVnZ for the d block, and aug-cc-pwCVnZ less its highest diffuse shell for the heavier p block, with core potentials from Cu on. The d block's outer cores and the heavier p block's d shells are correlated, and other cores are frozen. On 14 small reactions of ours, the local approximation was 0.014 eV (0.6% of their mean size) from canonical CCSD(T) on average, and at most 0.04 eV (3%), and bound every complex a little too weakly.", "charges_and_bond_orders": "Charges, Wiberg's bond orders (both in intrinsic atomic orbitals) and frontier levels are ωB97M-V's in SMD. Atoms are numbered by their lines in that point's own structure, and angles are in degrees.", "free_energies": "A free energy adds to each method's energy the zero-point and thermal terms of a rigid rotor and harmonic oscillator, with Grimme's free-rotor entropy for soft modes, at 1 mol/L. Each state is the lowest arrangement that was found for it, with no symmetry number or entropy of conformers, so values are for one bond. Changes of conformer and of hydrogen bonds, the moves of protons away from an intermediate's centre or within the reactants' and products' complexes, and a metal's uptake of water are all taken to be fast.", "barriers_and_rates": "The barrier is the largest rise in free energy along the path, from the separate reactants, their complex, or any intermediate that is reached before that rise's top. B3LYP-D4, with estimated thermal terms, judges which minima off the path are so reached. But where such a minimum seemed deep enough to raise the barrier, and its way in lay within about 30 kJ/mol of that top, ωB97M-V at 25 °C settles it for all methods. Every method's barrier is along the path that is lowest by ωB97M-V, which needn't be its own lowest. Rates are Eyring's, with no tunnelling or recrossing. The continuum is that of pure water at 25 °C at every temperature, which is a rough stand-in for a hot or concentrated bath, and its own entropy is counted in the energy. Bringing molecules together costs a gas's entropy here, so a barrier from the separate reactants probably grows too fast with temperature, by roughly 15 kJ/mol in 100 K, and these rates give no reliable activation energy."}, "known_errors": "These calculations missed their check against measurements, in every method. On 31 measured rates of molecules in water, ωB97M-V's barriers are 13 kJ/mol (17%) off on average, which is over a hundredfold in rate. It orders 49 of 53 clearly different pairs of molecules' rates rightly, but its differences are about as far off as the measured ones are large. Against 19 etch rates of Si, Ge and their compounds, each taken as one site's barrier, it's 27 kJ/mol (30%) off, and orders only 16 of 21 clear pairs rightly, so it doesn't predict selectivities. Its 22 activation energies are 30 kJ/mol (51%) too low on average. No molecule tested an oxidation, fluoride's attack on Si, or any bond of Si or Ge but Si–O, and nothing tested HfO₂, ZrO₂, a low-k film or any III–V compound but AlN. In our oxidations by peroxides, ωB97M-V is on average 14 kJ/mol (about 12% of the barrier) above CCSD(T) at 100 highest saddles whose O–O is over 1.7 Å, by up to 49, but on average level with it at 292 shorter ones. So a barrier with a long O–O is probably too high, and its choice between two mechanisms with unlike O–O lengths is unreliable. The products' complex is the lowest oxidised form that was found, which may lie further steps beyond the last saddle. In our own tests, three new searches in place of the one, with an earlier and less thorough way of following them up, moved 102 barriers by 4 kJ/mol (6%) on average, 13 of them by over 10, and by at most 26. Converging and vibrating the structures again in a triple-zeta basis on every atom moved 21 smaller cases' barriers by 1.2 kJ/mol (1.4%) on average, and by at most 4. The forces leave out the grid's response. Adding it, on a finer grid, moved 34 structures' free energies by 0.3 kJ/mol on average (0.4% of a typical barrier), and by at most 3.", "separate_reactants": {"about": "The zero of every level is the cluster alone at 1 mol/L, and the etchant together with its waters at 1 mol/L, each in the continuum.", "cluster": {"centre": "Ge2", "centre's_charge": 1.38, "centre's_neighbours": [{"atoms": "Ge2–Sn5", "group": "SnH₃, which leaves", "length_ang": 2.672, "bond_order": 0.81, "charge": 0.71}, {"atoms": "Ge2–F1", "group": "F", "length_ang": 1.781, "bond_order": 0.63, "charge": -0.58, "hydrogen_bonds_accepted": 0, "angle_from_the_leaving_atom": 119}, {"atoms": "Ge2–F3", "group": "F", "length_ang": 1.781, "bond_order": 0.63, "charge": -0.58, "hydrogen_bonds_accepted": 0, "angle_from_the_leaving_atom": 119}, {"atoms": "Ge2–F4", "group": "F", "length_ang": 1.781, "bond_order": 0.63, "charge": -0.58, "hydrogen_bonds_accepted": 0, "angle_from_the_leaving_atom": 119}], "highest_filled_eV": -10.815, "lowest_empty_eV": 0.402, "imaginary_modes_counted_as_real_per_cm": ["53i"]}, "etchant_with_its_waters": {"molecules": "H₂O₂ + 3 H₂O", "highest_filled_eV": -10.452}}, "mechanism": "oxidation in several steps", "lowest_path_found": [{"point": "the reactants' complex", "molecules": "GeSnH₃F₃ + H₂O₂ + 3 H₂O", "free_energy_at_25_C_kJ_per_mol": {"ωB97M-V": 25.2, "PBE0-D3(BJ)": 28.4, "r²SCAN-D4": 21.7, "LC-ωPBE-D3(BJ)": 30.8, "ωB97M-V in C-PCM": 16.7}, "energy_without_thermal_terms_by_ωB97M-V_kJ_per_mol": -27.1, "centre": "Ge2", "centre's_charge": 1.35, "centre's_neighbours": [{"atoms": "Ge2–Sn5", "group": "SnH₃, which leaves", "length_ang": 2.663, "bond_order": 0.8, "charge": 0.7}, {"atoms": "Ge2–F1", "group": "F", "length_ang": 1.793, "bond_order": 0.6, "charge": -0.56, "hydrogen_bonds_accepted": 1, "angle_from_the_leaving_atom": 122}, {"atoms": "Ge2–F3", "group": "F", "length_ang": 1.796, "bond_order": 0.61, "charge": -0.6, "hydrogen_bonds_accepted": 0, "angle_from_the_leaving_atom": 114}, {"atoms": "Ge2–F4", "group": "F", "length_ang": 1.779, "bond_order": 0.63, "charge": -0.58, "hydrogen_bonds_accepted": 0, "angle_from_the_leaving_atom": 122}], "imaginary_modes_counted_as_real_per_cm": ["4i"]}, {"point": "held point 1", "what": "No clearly lower saddle was found for this part, in which Ge2–O9 forms. So B3LYP-D4 held that bond at a series of lengths, and relaxed each structure from its neighbour, starting from an arrangement that the learned potential had searched for. This is that scan's highest point.", "scan's_lengths_ang": [2.22, 2.3, 2.46, 2.62, 2.78, 2.94, 3.1, 3.26, 3.42, 3.58], "scan's_B3LYP-D4_energies_above_a_minimum_with_the_bond_whole_kJ_per_mol": [2.9, 1.9, 1.0, 1.9, 2.4, 2.8, 3.1, 3.6, 4.0, 4.5], "free_energy_at_25_C_kJ_per_mol": {"ωB97M-V": 33.4, "PBE0-D3(BJ)": 33.7, "r²SCAN-D4": 29.6, "LC-ωPBE-D3(BJ)": 37.9, "ωB97M-V in C-PCM": 32.7}, "energy_without_thermal_terms_by_ωB97M-V_kJ_per_mol": -22.4, "centre": "Ge2", "centre's_charge": 1.36, "centre's_neighbours": [{"atoms": "Ge2–Sn5", "group": "SnH₃, which leaves", "length_ang": 2.684, "bond_order": 0.79, "charge": 0.71}, {"atoms": "Ge2–F1", "group": "F", "length_ang": 1.779, "bond_order": 0.64, "charge": -0.58, "hydrogen_bonds_accepted": 0, "angle_from_the_leaving_atom": 119}, {"atoms": "Ge2–F3", "group": "F", "length_ang": 1.789, "bond_order": 0.62, "charge": -0.57, "hydrogen_bonds_accepted": 1, "angle_from_the_leaving_atom": 120}, {"atoms": "Ge2–F4", "group": "F", "length_ang": 1.793, "bond_order": 0.61, "charge": -0.56, "hydrogen_bonds_accepted": 1, "angle_from_the_leaving_atom": 120}, {"atoms": "Ge2–O9", "group": "OH₂", "length_ang": 3.579, "bond_order": 0, "charge": -0.77, "hydrogen_bonds_accepted": 1, "angle_from_the_leaving_atom": 63}]}, {"point": "intermediate 1", "what": "an adduct", "molecules": "GeSnH₅OF₃ + H₂O₂ + 2 H₂O", "free_energy_at_25_C_kJ_per_mol": {"ωB97M-V": 29.7, "PBE0-D3(BJ)": 30.9, "r²SCAN-D4": 22.5, "LC-ωPBE-D3(BJ)": 34.2, "ωB97M-V in C-PCM": 24.3}, "energy_without_thermal_terms_by_ωB97M-V_kJ_per_mol": -28.6, "centre": "Ge2", "centre's_charge": 1.33, "centre's_neighbours": [{"atoms": "Ge2–Sn5", "group": "SnH₃, which leaves", "length_ang": 2.65, "bond_order": 0.83, "charge": 0.68}, {"atoms": "Ge2–F1", "group": "F", "length_ang": 1.833, "bond_order": 0.55, "charge": -0.62, "hydrogen_bonds_accepted": 0, "angle_from_the_leaving_atom": 104}, {"atoms": "Ge2–F3", "group": "F", "length_ang": 1.801, "bond_order": 0.59, "charge": -0.56, "hydrogen_bonds_accepted": 1, "angle_from_the_leaving_atom": 125}, {"atoms": "Ge2–F4", "group": "F", "length_ang": 1.803, "bond_order": 0.58, "charge": -0.56, "hydrogen_bonds_accepted": 1, "angle_from_the_leaving_atom": 127}, {"atoms": "Ge2–O9", "group": "OH₂", "length_ang": 2.212, "bond_order": 0.3, "charge": -0.72, "hydrogen_bonds_accepted": 0, "angle_from_the_leaving_atom": 90}]}, {"point": "saddle 1", "what": "Between the two ends of its descents, Sn5–O10 forms, Ge2–Sn5 breaks and Ge2–O10 breaks.", "unstable_mode_per_cm": "143i", "that_mode_mostly_changes": ["Sn5–O10", "Ge2–Sn5"], "free_energy_at_25_C_kJ_per_mol": {"ωB97M-V": 74.5, "PBE0-D3(BJ)": 79.4, "r²SCAN-D4": 71.0, "LC-ωPBE-D3(BJ)": 92.1, "ωB97M-V in C-PCM": 76.4}, "energy_without_thermal_terms_by_ωB97M-V_kJ_per_mol": 8.9, "centre": "Ge2", "centre's_charge": 1.16, "centre's_neighbours": [{"atoms": "Ge2–Sn5", "group": "SnH₃(O), which leaves", "length_ang": 3.033, "bond_order": 0.46, "charge": 0.93}, {"atoms": "Ge2–F1", "group": "F", "length_ang": 1.815, "bond_order": 0.62, "charge": -0.6, "hydrogen_bonds_accepted": 0, "angle_from_the_leaving_atom": 124}, {"atoms": "Ge2–F3", "group": "F", "length_ang": 1.842, "bond_order": 0.57, "charge": -0.59, "hydrogen_bonds_accepted": 1, "angle_from_the_leaving_atom": 119}, {"atoms": "Ge2–F4", "group": "F", "length_ang": 1.849, "bond_order": 0.56, "charge": -0.58, "hydrogen_bonds_accepted": 1, "angle_from_the_leaving_atom": 124}, {"atoms": "Ge2–O10", "group": "OH₂(Sn)", "length_ang": 3.211, "bond_order": 0.05, "charge": -0.74, "hydrogen_bonds_accepted": 0, "angle_from_the_leaving_atom": 44}], "other_changing_bonds": [{"atoms": "Sn5–O10", "length_ang": 2.327, "bond_order": 0.27}]}, {"point": "intermediate 2", "what": "an intermediate with the bond broken and nothing in its place", "molecules": "GeF₃⁻ + SnH₅O⁺ + H₂O₂ + 2 H₂O", "free_energy_at_25_C_kJ_per_mol": {"ωB97M-V": 21.1, "PBE0-D3(BJ)": 31.3, "r²SCAN-D4": 24.8, "LC-ωPBE-D3(BJ)": 42.7, "ωB97M-V in C-PCM": 26.5}, "energy_without_thermal_terms_by_ωB97M-V_kJ_per_mol": -37.1, "centre": "Ge2", "centre's_charge": 1.01, "centre's_neighbours": [{"atoms": "Ge2–Sn5", "group": "SnH₃(O), which leaves", "length_ang": 5.698, "bond_order": 0, "charge": 1.1}, {"atoms": "Ge2–F1", "group": "F", "length_ang": 1.888, "bond_order": 0.55, "charge": -0.59, "hydrogen_bonds_accepted": 1, "angle_from_the_leaving_atom": 91}, {"atoms": "Ge2–F3", "group": "F", "length_ang": 1.882, "bond_order": 0.56, "charge": -0.6, "hydrogen_bonds_accepted": 1, "angle_from_the_leaving_atom": 65}, {"atoms": "Ge2–F4", "group": "F", "length_ang": 1.902, "bond_order": 0.53, "charge": -0.59, "hydrogen_bonds_accepted": 1, "angle_from_the_leaving_atom": 27}]}, {"point": "saddle 2", "what": "Between the two ends of its descents, Sn5–O7 forms and Sn5–O9 breaks.", "unstable_mode_per_cm": "42i", "that_mode_mostly_changes": ["Sn5–O9"], "free_energy_at_25_C_kJ_per_mol": {"ωB97M-V": 54.0, "PBE0-D3(BJ)": 72.0, "r²SCAN-D4": 57.5, "LC-ωPBE-D3(BJ)": 80.3, "ωB97M-V in C-PCM": 47.5}, "energy_without_thermal_terms_by_ωB97M-V_kJ_per_mol": -4.7, "centre": "Ge2", "centre's_charge": 1.0, "centre's_neighbours": [{"atoms": "Ge2–Sn5", "group": "SnH₃(O)(O), which leaves", "length_ang": 6.126, "bond_order": 0, "charge": 1.08}, {"atoms": "Ge2–F1", "group": "F", "length_ang": 1.926, "bond_order": 0.5, "charge": -0.58, "hydrogen_bonds_accepted": 2, "angle_from_the_leaving_atom": 48}, {"atoms": "Ge2–F3", "group": "F", "length_ang": 1.89, "bond_order": 0.55, "charge": -0.6, "hydrogen_bonds_accepted": 1, "angle_from_the_leaving_atom": 73}, {"atoms": "Ge2–F4", "group": "F", "length_ang": 1.853, "bond_order": 0.6, "charge": -0.63, "hydrogen_bonds_accepted": 0, "angle_from_the_leaving_atom": 50}], "other_changing_bonds": [{"atoms": "Sn5–O7", "length_ang": 2.209, "bond_order": 0.37}, {"atoms": "Sn5–O9", "length_ang": 2.588, "bond_order": 0.16}]}, {"point": "intermediate 3", "what": "an intermediate with the bond broken and nothing in its place", "molecules": "GeF₃⁻ + SnH₅O₂⁺ + 3 H₂O", "free_energy_at_25_C_kJ_per_mol": {"ωB97M-V": 33.5, "PBE0-D3(BJ)": 44.8, "r²SCAN-D4": 35.2, "LC-ωPBE-D3(BJ)": 54.7, "ωB97M-V in C-PCM": 39.4}, "energy_without_thermal_terms_by_ωB97M-V_kJ_per_mol": -20.3, "centre": "Ge2", "centre's_charge": 1.0, "centre's_neighbours": [{"atoms": "Ge2–Sn5", "group": "SnH₃(O), which leaves", "length_ang": 5.887, "bond_order": 0, "charge": 1.09}, {"atoms": "Ge2–F1", "group": "F", "length_ang": 1.883, "bond_order": 0.56, "charge": -0.61, "hydrogen_bonds_accepted": 1, "angle_from_the_leaving_atom": 75}, {"atoms": "Ge2–F3", "group": "F", "length_ang": 1.895, "bond_order": 0.54, "charge": -0.6, "hydrogen_bonds_accepted": 1, "angle_from_the_leaving_atom": 68}, {"atoms": "Ge2–F4", "group": "F", "length_ang": 1.883, "bond_order": 0.56, "charge": -0.6, "hydrogen_bonds_accepted": 1, "angle_from_the_leaving_atom": 30}]}, {"point": "saddle 3", "what": "Between the two ends of its descents, Ge2–O6 forms and O6–O7 breaks.", "unstable_mode_per_cm": "474i", "that_mode_mostly_changes": ["O6–O7", "Ge2–O6"], "free_energy_at_25_C_kJ_per_mol": {"ωB97M-V": 95.6, "PBE0-D3(BJ)": 89.9, "r²SCAN-D4": 52.3, "LC-ωPBE-D3(BJ)": 127.1, "ωB97M-V in C-PCM": 91.3}, "energy_without_thermal_terms_by_ωB97M-V_kJ_per_mol": 50.2, "centre": "Ge2", "centre's_charge": 1.08, "centre's_neighbours": [{"atoms": "Ge2–Sn5", "group": "SnH₃(O), which leaves", "length_ang": 4.599, "bond_order": 0, "charge": 1.08}, {"atoms": "Ge2–F1", "group": "F", "length_ang": 1.869, "bond_order": 0.54, "charge": -0.6, "hydrogen_bonds_accepted": 1, "angle_from_the_leaving_atom": 90}, {"atoms": "Ge2–F3", "group": "F", "length_ang": 1.859, "bond_order": 0.55, "charge": -0.64, "hydrogen_bonds_accepted": 0, "angle_from_the_leaving_atom": 156}, {"atoms": "Ge2–F4", "group": "F", "length_ang": 1.842, "bond_order": 0.58, "charge": -0.63, "hydrogen_bonds_accepted": 0, "angle_from_the_leaving_atom": 62}, {"atoms": "Ge2–O6", "group": "OH(O)", "length_ang": 2.289, "bond_order": 0.35, "charge": -0.41, "hydrogen_bonds_accepted": 0, "angle_from_the_leaving_atom": 33}], "other_changing_bonds": [{"atoms": "O6–O7", "length_ang": 1.643, "bond_order": 0.76}]}, {"point": "the products' complex", "molecules": "GeSnH₇O₃F₃ + 2 H₂O", "free_energy_at_25_C_kJ_per_mol": {"ωB97M-V": -360.2, "PBE0-D3(BJ)": -336.3, "r²SCAN-D4": -366.5, "LC-ωPBE-D3(BJ)": -362.1, "ωB97M-V in C-PCM": -365.4}, "energy_without_thermal_terms_by_ωB97M-V_kJ_per_mol": -427.9, "centre": "Ge2", "centre's_charge": 1.81, "centre's_neighbours": [{"atoms": "Ge2–Sn5", "group": "SnH₃(O), which leaves", "length_ang": 3.57, "bond_order": 0, "charge": 1.07}, {"atoms": "Ge2–F1", "group": "F", "length_ang": 1.827, "bond_order": 0.5, "charge": -0.62, "hydrogen_bonds_accepted": 0}, {"atoms": "Ge2–F3", "group": "F", "length_ang": 1.82, "bond_order": 0.53, "charge": -0.63, "hydrogen_bonds_accepted": 0}, {"atoms": "Ge2–F4", "group": "F", "length_ang": 1.828, "bond_order": 0.51, "charge": -0.63, "hydrogen_bonds_accepted": 0}, {"atoms": "Ge2–O6", "group": "OH(Sn)", "length_ang": 1.914, "bond_order": 0.5, "charge": -0.81, "hydrogen_bonds_accepted": 0}, {"atoms": "Ge2–O8", "group": "OH", "length_ang": 1.826, "bond_order": 0.68, "charge": -0.91, "hydrogen_bonds_accepted": 0}, {"atoms": "Ge2–O9", "group": "OH₂", "length_ang": 2.043, "bond_order": 0.37, "charge": -0.69, "hydrogen_bonds_accepted": 0}]}], "barrier": {"at_25_C_kJ_per_mol": {"ωB97M-V": 95.8, "PBE0-D3(BJ)": 89.9, "r²SCAN-D4": 71.0, "LC-ωPBE-D3(BJ)": 127.1, "ωB97M-V in C-PCM": 100.6}, "range_over_the_methods_kJ_per_mol": 56.1, "that_range_as_percent_of_ωB97M-V's_barrier": 59, "by_ωB97M-V_it_runs": "from intermediate 6, a side well that is reached more easily than that top, to saddle 3", "its_parts_by_ωB97M-V_kJ_per_mol": {"energy_in_a_vacuum": 150.3, "the_continuum": -40.6, "zero_point_energy": -13.1, "thermal_enthalpy": 0.5, "minus_T_times_entropy": -1.3}, "the_same_rise_by_the_structures'_B3LYP-D4_kJ_per_mol": 69.4}, "rates": [{"celsius": 25, "barrier_by_ωB97M-V_kJ_per_mol": 95.8, "log10_of_the_rate_per_second_with_1_mol_per_L_of_etchant": {"ωB97M-V": -4.0, "PBE0-D3(BJ)": -3.0, "r²SCAN-D4": 0.4, "LC-ωPBE-D3(BJ)": -9.5, "ωB97M-V in C-PCM": -4.8}, "log10_of_the_dilute_rate_constant_from_the_separate_reactants_by_ωB97M-V_L_per_mol_s": -4.0}, {"celsius": 80, "barrier_by_ωB97M-V_kJ_per_mol": 105.2, "log10_of_the_rate_per_second_with_1_mol_per_L_of_etchant": {"ωB97M-V": -2.7, "PBE0-D3(BJ)": -1.8, "r²SCAN-D4": 0.7, "LC-ωPBE-D3(BJ)": -7.3, "ωB97M-V in C-PCM": -2.0}}], "another_path": {"mechanism": "oxidation in several steps", "points": ["the reactants' complex", {"point": "held point 2", "what": "No lower saddle was found for this part, in which Ge2–O6 forms. In its place this is the structure relaxed with Ge2–O6 held apart, from which DFT falls to the bonded side when it's let go.", "force_left_on_that_bond_eV_per_ang": 0.08, "free_energy_at_25_C_kJ_per_mol": {"ωB97M-V": 36.0, "PBE0-D3(BJ)": 39.4, "r²SCAN-D4": 34.2, "LC-ωPBE-D3(BJ)": 41.2, "ωB97M-V in C-PCM": 41.4}, "energy_without_thermal_terms_by_ωB97M-V_kJ_per_mol": -17.0, "centre": "Ge2", "centre's_charge": 1.36, "centre's_neighbours": [{"atoms": "Ge2–Sn5", "group": "SnH₃, which leaves", "length_ang": 2.676, "bond_order": 0.8, "charge": 0.7}, {"atoms": "Ge2–F1", "group": "F", "length_ang": 1.791, "bond_order": 0.61, "charge": -0.59, "hydrogen_bonds_accepted": 0, "angle_from_the_leaving_atom": 112}, {"atoms": "Ge2–F3", "group": "F", "length_ang": 1.792, "bond_order": 0.6, "charge": -0.56, "hydrogen_bonds_accepted": 1, "angle_from_the_leaving_atom": 121}, {"atoms": "Ge2–F4", "group": "F", "length_ang": 1.777, "bond_order": 0.64, "charge": -0.58, "hydrogen_bonds_accepted": 0, "angle_from_the_leaving_atom": 125}, {"atoms": "Ge2–O6", "group": "OH(O)", "length_ang": 3.007, "bond_order": 0.06, "charge": -0.43, "hydrogen_bonds_accepted": 0, "angle_from_the_leaving_atom": 77}]}, {"point": "intermediate 4", "what": "an adduct", "molecules": "GeSnH₅O₂F₃ + 3 H₂O", "free_energy_at_25_C_kJ_per_mol": {"ωB97M-V": 29.6, "PBE0-D3(BJ)": 32.4, "r²SCAN-D4": 23.5, "LC-ωPBE-D3(BJ)": 34.1, "ωB97M-V in C-PCM": 16.3}, "energy_without_thermal_terms_by_ωB97M-V_kJ_per_mol": -22.8, "centre": "Ge2", "centre's_charge": 1.34, "centre's_neighbours": [{"atoms": "Ge2–Sn5", "group": "SnH₃, which leaves", "length_ang": 2.676, "bond_order": 0.81, "charge": 0.68}, {"atoms": "Ge2–F1", "group": "F", "length_ang": 1.801, "bond_order": 0.59, "charge": -0.57, "hydrogen_bonds_accepted": 1, "angle_from_the_leaving_atom": 123}, {"atoms": "Ge2–F3", "group": "F", "length_ang": 1.816, "bond_order": 0.57, "charge": -0.61, "hydrogen_bonds_accepted": 0, "angle_from_the_leaving_atom": 105}, {"atoms": "Ge2–F4", "group": "F", "length_ang": 1.784, "bond_order": 0.62, "charge": -0.58, "hydrogen_bonds_accepted": 0, "angle_from_the_leaving_atom": 130}, {"atoms": "Ge2–O7", "group": "OH(O)", "length_ang": 2.425, "bond_order": 0.19, "charge": -0.4, "hydrogen_bonds_accepted": 0, "angle_from_the_leaving_atom": 86}], "imaginary_modes_counted_as_real_per_cm": ["85i"]}, {"point": "saddle 4", "what": "Between the two ends of its descents, H15 moves from O7 to O9.", "unstable_mode_per_cm": "498i", "that_mode_mostly_changes": ["O7–H15", "O9–H15"], "free_energy_at_25_C_kJ_per_mol": {"ωB97M-V": 39.6, "PBE0-D3(BJ)": 35.5, "r²SCAN-D4": 21.3, "LC-ωPBE-D3(BJ)": 38.1, "ωB97M-V in C-PCM": 39.3}, "energy_without_thermal_terms_by_ωB97M-V_kJ_per_mol": -5.7, "note": "By ωB97M-V, with the thermal terms, it lies under a neighbouring minimum, and so is no barrier from that side.", "centre": "Ge2", "centre's_charge": 1.35, "centre's_neighbours": [{"atoms": "Ge2–Sn5", "group": "SnH₃, which leaves", "length_ang": 2.649, "bond_order": 0.84, "charge": 0.61}, {"atoms": "Ge2–F1", "group": "F", "length_ang": 1.788, "bond_order": 0.61, "charge": -0.59, "hydrogen_bonds_accepted": 0, "angle_from_the_leaving_atom": 130}, {"atoms": "Ge2–F3", "group": "F", "length_ang": 1.809, "bond_order": 0.57, "charge": -0.58, "hydrogen_bonds_accepted": 1, "angle_from_the_leaving_atom": 124}, {"atoms": "Ge2–F4", "group": "F", "length_ang": 1.854, "bond_order": 0.52, "charge": -0.64, "hydrogen_bonds_accepted": 0, "angle_from_the_leaving_atom": 97}, {"atoms": "Ge2–O7", "group": "O(O)", "length_ang": 2.088, "bond_order": 0.38, "charge": -0.44, "hydrogen_bonds_accepted": 1, "angle_from_the_leaving_atom": 90}], "other_changing_bonds": [{"atoms": "O7–H15", "length_ang": 1.221, "bond_order": 0.41}, {"atoms": "O9–H15", "length_ang": 1.197, "bond_order": 0.43}], "other_imaginary_modes_counted_as_real_per_cm": ["51i"]}, {"point": "intermediate 5", "what": "an adduct", "molecules": "GeSnH₄O₂F₃⁻ + H₃O⁺ + 2 H₂O", "free_energy_at_25_C_kJ_per_mol": {"ωB97M-V": 50.8, "PBE0-D3(BJ)": 42.7, "r²SCAN-D4": 28.7, "LC-ωPBE-D3(BJ)": 47.5, "ωB97M-V in C-PCM": 55.9}, "energy_without_thermal_terms_by_ωB97M-V_kJ_per_mol": -10.8, "centre": "Ge2", "centre's_charge": 1.33, "centre's_neighbours": [{"atoms": "Ge2–Sn5", "group": "SnH₃, which leaves", "length_ang": 2.633, "bond_order": 0.86, "charge": 0.59}, {"atoms": "Ge2–F1", "group": "F", "length_ang": 1.919, "bond_order": 0.44, "charge": -0.63, "hydrogen_bonds_accepted": 1, "angle_from_the_leaving_atom": 94}, {"atoms": "Ge2–F3", "group": "F", "length_ang": 1.795, "bond_order": 0.6, "charge": -0.59, "hydrogen_bonds_accepted": 0, "angle_from_the_leaving_atom": 122}, {"atoms": "Ge2–F4", "group": "F", "length_ang": 1.91, "bond_order": 0.44, "charge": -0.62, "hydrogen_bonds_accepted": 1, "angle_from_the_leaving_atom": 98}, {"atoms": "Ge2–O6", "group": "O(O)", "length_ang": 1.877, "bond_order": 0.64, "charge": -0.48, "hydrogen_bonds_accepted": 1, "angle_from_the_leaving_atom": 130}]}, {"point": "saddle 5", "what": "Between the two ends of its descents, Sn5–O6 forms, Ge2–Sn5 breaks and O6–O7 breaks.", "unstable_mode_per_cm": "433i", "that_mode_mostly_changes": ["O6–O7", "Sn5–O6"], "free_energy_at_25_C_kJ_per_mol": {"ωB97M-V": 97.2, "PBE0-D3(BJ)": 80.9, "r²SCAN-D4": 43.4, "LC-ωPBE-D3(BJ)": 116.8, "ωB97M-V in C-PCM": 84.4}, "energy_without_thermal_terms_by_ωB97M-V_kJ_per_mol": 43.1, "centre": "Ge2", "centre's_charge": 1.43, "centre's_neighbours": [{"atoms": "Ge2–Sn5", "group": "SnH₃(O), which leaves", "length_ang": 2.759, "bond_order": 0.62, "charge": 0.69}, {"atoms": "Ge2–F1", "group": "F", "length_ang": 1.801, "bond_order": 0.58, "charge": -0.57, "hydrogen_bonds_accepted": 1, "angle_from_the_leaving_atom": 129}, {"atoms": "Ge2–F3", "group": "F", "length_ang": 1.827, "bond_order": 0.54, "charge": -0.62, "hydrogen_bonds_accepted": 0, "angle_from_the_leaving_atom": 102}, {"atoms": "Ge2–F4", "group": "F", "length_ang": 1.803, "bond_order": 0.57, "charge": -0.57, "hydrogen_bonds_accepted": 1, "angle_from_the_leaving_atom": 128}, {"atoms": "Ge2–O6", "group": "O(O)(Sn)", "length_ang": 1.92, "bond_order": 0.62, "charge": -0.54, "hydrogen_bonds_accepted": 0, "angle_from_the_leaving_atom": 64}], "other_changing_bonds": [{"atoms": "Sn5–O6", "length_ang": 2.579, "bond_order": 0.2}, {"atoms": "O6–O7", "length_ang": 1.648, "bond_order": 0.71}]}, "the products' complex"], "barrier_at_25_C_kJ_per_mol": {"ωB97M-V": 97.3, "PBE0-D3(BJ)": 80.9, "r²SCAN-D4": 43.4, "LC-ωPBE-D3(BJ)": 116.8, "ωB97M-V in C-PCM": 93.7}}, "other_minima": [{"point": "intermediate 6", "what": "an intermediate with the bond broken and nothing in its place", "molecules": "GeF₃⁻ + SnH₇O₂⁺ + H₂O₂ + H₂O", "free_energy_at_25_C_kJ_per_mol": {"ωB97M-V": -0.1, "PBE0-D3(BJ)": 19.1, "r²SCAN-D4": 9.1, "LC-ωPBE-D3(BJ)": 24.1, "ωB97M-V in C-PCM": -9.3}, "energy_without_thermal_terms_by_ωB97M-V_kJ_per_mol": -59.5, "centre": "Ge2", "centre's_charge": 1.01, "centre's_neighbours": [{"atoms": "Ge2–Sn5", "group": "SnH₃(O)(O), which leaves", "length_ang": 5.426, "bond_order": 0, "charge": 1.05}, {"atoms": "Ge2–F1", "group": "F", "length_ang": 1.887, "bond_order": 0.55, "charge": -0.6, "hydrogen_bonds_accepted": 1, "angle_from_the_leaving_atom": 83}, {"atoms": "Ge2–F3", "group": "F", "length_ang": 1.885, "bond_order": 0.55, "charge": -0.6, "hydrogen_bonds_accepted": 1, "angle_from_the_leaving_atom": 54}, {"atoms": "Ge2–F4", "group": "F", "length_ang": 1.894, "bond_order": 0.54, "charge": -0.59, "hydrogen_bonds_accepted": 1, "angle_from_the_leaving_atom": 39}]}, {"point": "intermediate 7", "what": "an intermediate with the bond broken and nothing in its place", "molecules": "GeF₃⁻ + SnH₇O₃⁺ + 2 H₂O", "free_energy_at_25_C_kJ_per_mol": {"ωB97M-V": 9.1, "PBE0-D3(BJ)": 25.1, "r²SCAN-D4": 13.7, "LC-ωPBE-D3(BJ)": 31.5, "ωB97M-V in C-PCM": 8.9}, "energy_without_thermal_terms_by_ωB97M-V_kJ_per_mol": -50.2, "centre": "Ge2", "centre's_charge": 1.0, "centre's_neighbours": [{"atoms": "Ge2–Sn5", "group": "SnH₃(O)(O), which leaves", "length_ang": 5.346, "bond_order": 0, "charge": 1.04}, {"atoms": "Ge2–F1", "group": "F", "length_ang": 1.885, "bond_order": 0.56, "charge": -0.6, "hydrogen_bonds_accepted": 1, "angle_from_the_leaving_atom": 83}, {"atoms": "Ge2–F3", "group": "F", "length_ang": 1.892, "bond_order": 0.54, "charge": -0.59, "hydrogen_bonds_accepted": 1, "angle_from_the_leaving_atom": 40}, {"atoms": "Ge2–F4", "group": "F", "length_ang": 1.883, "bond_order": 0.56, "charge": -0.6, "hydrogen_bonds_accepted": 1, "angle_from_the_leaving_atom": 53}]}, {"point": "intermediate 8", "what": "an intermediate with the bond broken and nothing in its place", "molecules": "GeF₃⁻ + SnH₄O₂ + H₃O⁺ + 2 H₂O", "free_energy_at_25_C_kJ_per_mol": {"ωB97M-V": 26.6, "PBE0-D3(BJ)": 33.7, "r²SCAN-D4": 21.8, "LC-ωPBE-D3(BJ)": 48.3, "ωB97M-V in C-PCM": 23.4}, "energy_without_thermal_terms_by_ωB97M-V_kJ_per_mol": -32.9, "centre": "Ge2", "centre's_charge": 1.01, "centre's_neighbours": [{"atoms": "Ge2–Sn5", "group": "SnH₃(O), which leaves", "length_ang": 5.544, "bond_order": 0, "charge": 1.07}, {"atoms": "Ge2–F1", "group": "F", "length_ang": 1.905, "bond_order": 0.53, "charge": -0.59, "hydrogen_bonds_accepted": 1, "angle_from_the_leaving_atom": 58}, {"atoms": "Ge2–F3", "group": "F", "length_ang": 1.887, "bond_order": 0.55, "charge": -0.59, "hydrogen_bonds_accepted": 1, "angle_from_the_leaving_atom": 36}, {"atoms": "Ge2–F4", "group": "F", "length_ang": 1.88, "bond_order": 0.56, "charge": -0.6, "hydrogen_bonds_accepted": 1, "angle_from_the_leaving_atom": 105}]}], "ways_into_side_wells": [{"from": "intermediate 1", "to": "an intermediate with the bond whole", "point": "saddle 6", "what": "Between the two ends of its descents, Sn5–O8 forms and Ge2–O10 breaks.", "unstable_mode_per_cm": "50i", "that_mode_mostly_changes": ["Sn5–O8"], "free_energy_at_25_C_kJ_per_mol": {"ωB97M-V": 34.7, "PBE0-D3(BJ)": 39.8, "r²SCAN-D4": 34.3, "LC-ωPBE-D3(BJ)": 38.7, "ωB97M-V in C-PCM": 26.4}, "energy_without_thermal_terms_by_ωB97M-V_kJ_per_mol": -20.3, "centre": "Ge2", "centre's_charge": 1.35, "centre's_neighbours": [{"atoms": "Ge2–Sn5", "group": "SnH₃, which leaves", "length_ang": 2.666, "bond_order": 0.8, "charge": 0.67}, {"atoms": "Ge2–F1", "group": "F", "length_ang": 1.785, "bond_order": 0.62, "charge": -0.59, "hydrogen_bonds_accepted": 0, "angle_from_the_leaving_atom": 123}, {"atoms": "Ge2–F3", "group": "F", "length_ang": 1.785, "bond_order": 0.62, "charge": -0.59, "hydrogen_bonds_accepted": 0, "angle_from_the_leaving_atom": 123}, {"atoms": "Ge2–F4", "group": "F", "length_ang": 1.806, "bond_order": 0.59, "charge": -0.6, "hydrogen_bonds_accepted": 0, "angle_from_the_leaving_atom": 113}, {"atoms": "Ge2–O10", "group": "OH₂", "length_ang": 2.675, "bond_order": 0.12, "charge": -0.73, "hydrogen_bonds_accepted": 1, "angle_from_the_leaving_atom": 76}], "other_changing_bonds": [{"atoms": "Sn5–O8", "length_ang": 3.266, "bond_order": 0.03}]}], "net_reaction": {"about": "That bond's reaction with the neutral reagent, between separate molecules in the continuum with no explicit water, each at 1 mol/L but for water, which is pure. The path's own products may differ from these, as by taking up water. Against eight measured equilibria, ωB97M-V's net reactions are 28 kJ/mol (109%) too favourable for the four in which HF replaces a borate's OH, and 6 (47%) off on average for the rest.", "smiles": "OO + [F][Ge]([F])([F])[SnH3] >> O + [F][Ge]([F])([F])[O][SnH3]", "free_energy_at_25_C_kJ_per_mol": {"ωB97M-V": -318.7, "PBE0-D3(BJ)": -307.5, "r²SCAN-D4": -321.5, "LC-ωPBE-D3(BJ)": -325.0, "CCSD(T)": -337.5, "ωB97M-V in C-PCM": -325.7}, "energy_without_thermal_terms_by_ωB97M-V_kJ_per_mol": -332.5}, "other_saddles_or_held_points": {"about": "These are the structures' own B3LYP-D4 energies, with no thermal terms, above the reactants' complex. None is on the paths above.", "list": [{"between": ["intermediate 6", "intermediate 2"], "is_a_saddle": false, "energy_kJ_per_mol": -15.4, "changing_bonds_ang": ["Sn–O 3.65"]}, {"between": ["intermediate 8", "intermediate 7"], "is_a_saddle": false, "energy_kJ_per_mol": -6.6, "changing_bonds_ang": ["Sn–O 3.70"]}, {"between": ["intermediate 7", "an intermediate with the bond whole"], "is_a_saddle": true, "energy_kJ_per_mol": 8.7, "changing_bonds_ang": ["Ge–Sn 3.81", "Sn–O 3.11"]}, {"between": ["the reactants' complex", "an intermediate with the bond whole"], "is_a_saddle": true, "energy_kJ_per_mol": 11.3, "changing_bonds_ang": ["Sn–O 3.05"]}, {"between": ["intermediate 8", "an intermediate with the bond whole"], "is_a_saddle": true, "energy_kJ_per_mol": 11.9, "changing_bonds_ang": ["Ge–Sn 3.40", "O–H 1.06", "O–H 1.45"]}, {"between": ["the reactants' complex", "an intermediate with the bond whole"], "is_a_saddle": true, "energy_kJ_per_mol": 14.1, "changing_bonds_ang": ["Sn–O 3.58"]}, {"between": ["the reactants' complex", "intermediate 2"], "is_a_saddle": true, "energy_kJ_per_mol": 34.7, "changing_bonds_ang": ["Ge–Sn 2.97", "Sn–O 2.36"]}, {"between": ["the products' complex", "intermediate 7"], "is_a_saddle": true, "energy_kJ_per_mol": 42.6, "changing_bonds_ang": ["Ge–O 2.28", "Sn–O 2.42", "O–O 1.66"]}]}, "starts_in_the_search": 12630, "series": ["MF₃–M′H₃, in which what changes is the elements M and M′", "GeF₃–SnH₃ with each etchant"], "structures_ang": {"the separate cluster": ["F -0.847 2.278 -0.746", "Ge 0.200 1.126 0.120", "F 0.111 1.844 1.748", "F 1.783 1.776 -0.376", "Sn -0.265 -1.490 -0.158", "H 0.107 -1.752 -1.793", "H 0.819 -2.170 0.957", "H -1.908 -1.612 0.249"], "the reactants' complex": ["F -1.953 1.208 0.457", "Ge -0.680 1.928 -0.581", "F -1.042 3.634 -0.152", "F 0.723 1.738 0.496", "Sn -0.543 1.470 -3.201", "O -0.808 -1.872 -0.554", "O -0.050 -0.727 -0.985", "O 2.337 -1.198 0.071", "O 1.465 -1.026 2.647", "O -1.222 -0.971 1.987", "H -0.831 3.015 -3.857", "H 1.040 0.900 -3.412", "H -1.785 0.345 -3.465", "H 0.875 -0.920 -0.645", "H 2.659 -2.100 -0.075", "H 2.099 -1.156 1.033", "H 1.722 -0.197 3.078", "H 0.493 -0.951 2.502", "H -1.023 -1.646 0.388", "H -1.890 -1.361 2.572", "H -1.587 -0.112 1.697"], "held point 1": ["F 1.268 3.267 -1.388", "Ge 0.723 1.591 -1.150", "F -1.038 1.880 -1.265", "F 0.854 1.547 0.638", "Sn 1.852 -0.356 -2.613", "O -1.642 0.264 2.461", "O -1.339 1.668 2.351", "O 0.655 -1.316 2.283", "O -0.104 -1.791 -0.319", "O -2.392 -0.338 -0.019", "H 2.746 0.580 -3.719", "H 2.787 -1.194 -1.477", "H 0.517 -1.157 -3.279", "H -2.016 0.042 1.553", "H -0.102 -0.707 2.447", "H -0.128 -2.741 -0.505", "H 1.442 -0.751 2.317", "H -0.520 1.676 1.810", "H 0.248 -1.707 0.600", "H -2.191 0.472 -0.519", "H -1.620 -0.929 -0.205"], "intermediate 1": ["F 1.769 1.863 -0.622", "Ge 1.209 0.119 -0.695", "F -0.426 0.645 -1.240", "F 1.113 0.067 1.105", "Sn 3.030 -1.062 -2.214", "O -1.923 0.940 2.238", "O -0.649 1.368 2.754", "O -2.134 2.404 0.027", "O 0.208 -1.831 -0.401", "O -1.720 -1.683 1.397", "H 2.131 -2.107 -3.211", "H 3.795 0.210 -3.045", "H 4.037 -1.870 -1.106", "H -2.055 1.537 1.443", "H -1.747 3.289 0.116", "H -0.559 -1.789 0.251", "H -1.497 1.901 -0.518", "H -0.007 0.886 2.187", "H -0.155 -2.195 -1.226", "H -1.824 -0.746 1.691", "H -2.594 -1.946 1.068"], "saddle 1": ["F -2.719 1.947 -1.630", "Ge -1.445 0.825 -0.987", "F -0.026 1.823 -1.609", "F -1.400 1.591 0.695", "Sn -1.450 -2.169 -1.469", "O 1.725 1.182 1.887", "O 1.042 2.429 1.662", "O -0.290 -0.688 2.337", "O 2.094 0.371 -0.669", "O 0.348 -1.678 -0.077", "H -0.340 -2.298 -2.744", "H -1.627 -3.423 -0.329", "H -3.018 -1.692 -1.991", "H 1.987 0.901 0.967", "H 0.147 2.146 1.362", "H 0.451 -0.039 2.326", "H -1.067 -0.146 2.120", "H 2.947 0.318 -1.128", "H 1.538 0.993 -1.182", "H 1.016 -1.014 -0.384", "H 0.087 -1.381 0.843"], "intermediate 2": ["F 0.949 1.165 2.644", "Ge 2.686 1.061 1.912", "F 2.179 2.098 0.426", "F 2.253 -0.557 1.011", "Sn 0.737 -1.933 -2.527", "O -2.313 0.840 2.173", "O -1.412 1.822 1.627", "O -2.060 -1.314 0.584", "O 0.377 -0.802 -0.752", "O -0.165 1.668 -0.859", "H 1.187 -3.404 -1.815", "H 1.963 -1.031 -3.278", "H -0.813 -1.835 -3.206", "H -2.221 0.066 1.547", "H -0.546 1.599 2.053", "H 0.121 0.199 -0.877", "H -0.790 1.741 -0.102", "H 1.117 -0.788 -0.078", "H -1.207 -1.231 0.106", "H -2.733 -1.337 -0.113", "H 0.690 1.972 -0.478"], "saddle 2": ["F -1.504 -1.150 1.526", "Ge -0.609 -1.230 3.230", "F 0.821 -2.216 2.485", "F 0.243 0.379 2.888", "Sn 0.878 1.420 -2.089", "O -0.235 -1.271 -0.794", "O 0.613 -0.144 -0.552", "O 2.507 -1.189 0.701", "O -1.656 0.911 -1.934", "O -2.387 1.343 0.668", "H 2.538 1.351 -1.647", "H 0.181 2.875 -1.569", "H 0.578 0.719 -3.601", "H -0.770 -1.284 0.043", "H 1.469 -0.553 -0.099", "H 1.974 -1.638 1.402", "H 2.952 -1.897 0.211", "H -1.737 -0.055 -1.989", "H -1.950 1.120 -1.010", "H -2.091 0.496 1.061", "H -1.814 2.013 1.069"], "intermediate 3": ["F -1.543 1.740 1.696", "Ge -1.807 0.250 2.817", "F -2.871 -0.603 1.501", "F -0.255 -0.603 2.177", "Sn 1.431 -1.741 -1.678", "O 0.051 -0.185 -1.124", "O 0.297 1.050 -1.814", "O 0.723 2.440 0.350", "O -2.396 -0.508 -1.088", "O 2.184 0.489 1.660", "H 2.853 -1.031 -1.093", "H 0.722 -2.979 -0.762", "H 1.219 -1.778 -3.359", "H -1.009 -0.347 -1.149", "H 0.481 1.661 -1.022", "H -0.117 2.284 0.834", "H 1.358 1.836 0.806", "H -2.628 -0.576 -0.126", "H -2.662 -1.351 -1.490", "H 2.623 -0.065 0.996", "H 1.347 0.017 1.865"], "saddle 3": ["F -1.275 2.519 -0.366", "Ge -1.117 1.877 1.381", "F -1.935 3.388 2.089", "F 0.579 2.567 1.590", "Sn 2.434 -0.732 0.061", "O -0.404 -0.193 0.715", "O 0.415 -1.425 0.000", "O -0.110 1.432 -2.560", "O -0.673 -1.189 -2.286", "O -1.656 -1.814 2.391", "H 2.324 0.750 -0.757", "H 2.639 -0.679 1.741", "H 3.183 -2.009 -0.770", "H -0.891 -0.774 1.386", "H -2.084 -1.332 3.117", "H -0.523 1.840 -1.767", "H -0.217 -1.693 -2.978", "H -0.476 -0.230 -2.474", "H -0.017 -1.384 -0.944", "H 0.844 1.502 -2.399", "H -1.038 -2.421 2.829"], "the products' complex": ["F 1.556 1.845 -1.084", "Ge 0.059 0.899 -1.532", "F 0.870 0.152 -2.981", "F -1.422 -0.151 -1.748", "Sn 2.354 -0.198 0.972", "O 0.783 -0.458 -0.393", "O -0.860 -2.394 0.501", "O -0.638 2.337 -2.415", "O -0.785 1.630 0.178", "O -1.537 -0.121 1.950", "H 1.916 1.181 1.856", "H 3.704 -0.074 -0.046", "H 2.198 -1.674 1.808", "H -1.341 -0.998 1.548", "H -0.426 -3.159 0.912", "H -1.446 2.076 -2.881", "H 0.160 -1.196 -0.157", "H -1.075 0.948 0.874", "H -1.553 2.191 -0.016", "H -1.537 -2.764 -0.089", "H -0.981 -0.073 2.743"], "held point 2": ["F -0.055 -2.291 2.976", "Ge -0.610 -1.339 1.565", "F 0.874 -1.563 0.585", "F -1.633 -2.600 0.843", "Sn -1.463 1.103 2.251", "O -1.601 -0.205 -1.038", "O -1.609 -1.034 -2.220", "O 1.068 -1.532 -2.158", "O 0.532 1.264 -1.746", "O 2.017 1.932 0.498", "H -0.065 1.731 2.989", "H -1.906 1.842 0.795", "H -2.733 0.735 3.317", "H -0.896 0.473 -1.247", "H 1.044 1.529 -0.947", "H 1.178 -1.716 -1.205", "H -0.674 -1.367 -2.263", "H 0.961 0.441 -2.052", "H 1.542 -2.237 -2.624", "H 2.538 2.742 0.383", "H 1.490 2.093 1.297"], "intermediate 4": ["F 0.668 -0.271 -2.255", "Ge -0.622 -1.182 -1.390", "F -0.609 -2.537 -2.599", "F -2.094 -0.446 -2.078", "Sn -0.257 -2.363 0.984", "O -0.411 0.586 1.214", "O -0.690 0.906 -0.158", "O 3.047 0.334 -0.924", "O -3.070 2.028 -0.014", "O 2.088 1.393 1.394", "H -0.239 -3.993 0.460", "H -1.613 -2.022 1.946", "H 1.256 -1.870 1.572", "H 0.531 0.928 1.313", "H -1.605 1.323 -0.102", "H 3.516 -0.501 -0.768", "H 2.246 0.082 -1.426", "H -3.736 1.423 0.350", "H -3.074 2.790 0.589", "H 2.487 1.035 0.559", "H 2.184 2.356 1.331"], "saddle 4": ["F 1.201 -1.536 -2.826", "Ge -0.210 -1.078 -1.829", "F -0.159 -2.179 -0.395", "F -1.242 -2.328 -2.728", "Sn -1.877 0.969 -2.054", "O 2.326 -0.524 -0.290", "O 1.136 0.127 -0.781", "O 1.904 0.754 3.232", "O 0.163 1.041 1.234", "O -1.745 -0.799 1.515", "H -1.050 2.383 -1.593", "H -3.163 0.585 -1.001", "H -2.357 0.984 -3.689", "H 3.020 -0.098 -0.822", "H 0.656 0.610 0.232", "H 2.603 0.125 2.994", "H 2.375 1.575 3.448", "H -0.590 0.410 1.428", "H 0.821 0.945 1.983", "H -2.506 -0.502 0.991", "H -1.307 -1.465 0.951"], "intermediate 5": ["F 2.638 0.758 -1.687", "Ge 0.963 -0.162 -1.511", "F 1.162 -0.729 -3.203", "F -0.845 -0.773 -1.590", "Sn 1.756 -1.585 0.558", "O 0.123 1.516 -1.556", "O 0.980 2.681 -1.650", "O -1.314 2.176 0.618", "O -1.396 0.190 2.123", "O -2.016 -1.697 0.590", "H 1.578 -0.585 1.930", "H 0.778 -2.978 0.655", "H 3.395 -1.965 0.274", "H -0.824 1.921 -0.209", "H 1.878 2.275 -1.701", "H -1.364 1.044 1.490", "H -2.205 2.433 0.332", "H -0.490 0.037 2.448", "H -1.650 -0.634 1.516", "H -1.544 -2.508 0.840", "H -1.602 -1.413 -0.264"], "saddle 5": ["F -0.550 -1.685 2.167", "Ge -0.738 0.007 1.576", "F -0.997 0.647 3.268", "F 0.998 0.494 1.577", "Sn -2.835 1.158 0.201", "O -0.850 -0.413 -0.295", "O 0.046 -1.320 -1.339", "O 1.606 0.451 -2.264", "O 1.197 -2.872 0.370", "O 1.856 2.311 -0.323", "H -2.233 2.257 -0.950", "H -3.543 1.975 1.534", "H -3.884 -0.026 -0.425", "H 0.538 -1.951 -0.697", "H 0.724 -0.615 -1.693", "H 2.494 0.113 -2.458", "H 1.732 1.168 -1.584", "H 0.642 -2.684 1.153", "H 1.058 -3.812 0.172", "H 1.538 1.778 0.433", "H 1.203 3.021 -0.422"], "intermediate 6": ["F -2.811 0.921 -1.980", "Ge -3.624 0.877 -0.278", "F -2.753 -0.737 0.156", "F -2.215 1.894 0.476", "Sn 1.517 0.405 1.393", "O -0.553 -2.297 -1.689", "O -0.444 -2.009 -0.280", "O 2.832 -0.694 3.109", "O 0.311 1.507 -0.149", "O -0.273 0.284 -2.459", "H 2.407 -0.408 0.207", "H 2.119 1.855 2.031", "H 0.177 -0.321 2.129", "H -0.363 -1.412 -2.097", "H -1.298 -1.553 -0.082", "H 0.071 0.599 -3.309", "H 3.789 -0.536 3.034", "H -0.625 1.690 0.126", "H 0.226 1.047 -1.030", "H 2.735 -1.662 3.116", "H -1.223 0.550 -2.423"], "intermediate 7": ["F -2.328 -0.495 -2.649", "Ge -3.411 -0.289 -1.121", "F -2.410 1.217 -0.569", "F -2.324 -1.444 -0.107", "Sn 1.231 0.899 1.249", "O -0.122 2.300 -1.302", "O 0.891 1.333 -0.989", "O 1.811 0.446 3.500", "O 0.142 -2.517 -0.429", "O 0.357 -0.668 -2.432", "H 2.276 -0.353 0.791", "H -0.400 0.571 1.552", "H 1.820 2.469 1.474", "H -0.967 1.866 -1.006", "H 0.688 0.510 -1.605", "H 1.349 1.001 4.152", "H 1.651 -0.471 3.783", "H -0.751 -2.163 -0.218", "H 0.705 -2.230 0.307", "H 0.396 -1.402 -1.767", "H -0.606 -0.583 -2.617"], "intermediate 8": ["F -2.296 -0.071 1.727", "Ge -2.597 -1.790 0.964", "F -1.645 -1.297 -0.590", "F -1.038 -2.481 1.758", "Sn -0.862 2.500 -2.088", "O 0.461 -0.050 -1.564", "O 0.419 1.268 -0.970", "O 2.636 -1.254 -0.333", "O 0.061 0.948 1.522", "O 1.317 -1.161 2.035", "H -2.351 1.685 -1.993", "H -0.714 3.924 -1.172", "H -0.121 2.495 -3.618", "H -0.323 -0.512 -1.164", "H 0.642 0.103 1.773", "H 2.789 -2.124 -0.730", "H 1.851 -1.303 1.210", "H 0.205 1.107 0.510", "H -0.886 0.639 1.622", "H 1.903 -0.855 -0.857", "H 0.549 -1.770 1.958"], "saddle 6": ["F 1.490 0.195 -3.476", "Ge 1.277 1.414 -2.189", "F -0.154 2.288 -2.800", "F 2.482 2.582 -2.855", "Sn 1.648 0.870 0.395", "O -0.719 -2.273 0.361", "O -1.339 -1.499 1.408", "O 0.762 -0.870 3.013", "O -2.535 0.651 0.069", "O -0.657 -0.345 -1.622", "H 0.162 1.361 1.040", "H 2.972 1.842 0.843", "H 1.982 -0.789 0.342", "H -0.625 -1.613 -0.375", "H -0.569 -1.257 1.994", "H 1.421 -1.582 3.017", "H 0.498 -0.774 3.942", "H -2.218 -0.069 0.660", "H -3.459 0.431 -0.124", "H -1.006 -0.683 -2.460", "H -1.414 0.120 -1.184"]}, "run_times": ["search by a learned potential (OrbMol-v2) plus a model of solvation, 6 runs (13 to 21 atoms): 121 to 889 s each on 16 vCPUs (AMD EPYC).", "convergence of saddles, with the descents to their ends, by B3LYP-D4 in C-PCM water, in PySCF, 22 runs (21 atoms): 63 to 1,332 s each on 8 vCPUs (AMD EPYC, Intel Xeon).", "relaxation of the lowest candidates by B3LYP-D4 in C-PCM water, in PySCF, 14 runs (21 atoms): 42 to 761 s each on 8 vCPUs (AMD EPYC, Intel Xeon).", "search by a learned potential (OrbMol-v2) plus a model of solvation, 2 runs (21 atoms): 262 to 268 s each on 32 vCPUs (AMD EPYC, Intel Xeon).", "vibrations by B3LYP-D4 in C-PCM water, in PySCF, 20 runs (21 atoms): 426 to 1,103 s each on 16 vCPUs (AMD EPYC, Intel Xeon).", "def2-TZVPD single points in PySCF, in four functionals in SMD water, and in ωB97M-V also in C-PCM and a vacuum, 28 runs (3 to 21 atoms): 18 to 843 s each on 4 vCPUs (AMD EPYC, Intel Xeon).", "relaxed scan of a bond by B3LYP-D4 in C-PCM water, in PySCF, 2 runs (21 atoms): 435 to 3,099 s each on 8 vCPUs (AMD EPYC, Intel Xeon).", "search by a learned potential (OrbMol-v2) plus a model of solvation, 4 runs (3 to 9 atoms): 10 to 142 s each on 4 vCPUs (AMD EPYC).", "relaxation of the lowest candidates by B3LYP-D4 in C-PCM water, in PySCF, 5 runs (3 to 13 atoms): 17 to 351 s each on 4 vCPUs (AMD EPYC).", "vibrations by B3LYP-D4 in C-PCM water, in PySCF, 5 runs (3 to 13 atoms): 7 to 184 s each on 4 vCPUs (AMD EPYC, Intel Xeon)."]}